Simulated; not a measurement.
{"formula": "Ba2Zn3In5", "space_group": "P-4m2", "property": "Bader charges", "method": {"name": "r²SCAN, with Bader's analysis of the density", "program": "our DFT code", "known_error": "In our tests on over 100 crystals, our DFT code's and VASP's mean charges of an element differed by 0.01 e in the median, and by about 0.3 e at most, in perchlorates, where our DFT code's match a calculation with all the electrons."}, "notes": ["Sites are numbered by element in the order of the structure's list, and are given only where an element's atoms differ by 0.05 e or more.", "A Bader charge is not an oxidation state: in a salt it's usually smaller, and in an alloy it also counts how the atoms share the space.", "Our own script averages the atoms' charges, and gives any maximum of the density on a bond between two like atoms of a non-metal or metalloid to those atoms.", "Electrons between the atoms, as in an electride, count as an atom's unless the density has a maximum there."], "values": {"mean_charges_e": {"Ba": 1.23, "Zn": -0.32, "In": -0.3}, "charges_of_unlike_sites_e": {"Zn1": -0.24, "Zn2": -0.36, "In1": -0.26, "In2": -0.24, "In3": -0.23, "In4": -0.39}, "mean_basin_volumes_Å3": {"Ba": 28.5, "Zn": 22.1, "In": 28.7}}, "structure": {"cell": {"a": 4.782, "c": 11.678}, "sites": [["Ba", "2g", 0, 0.5, 0.236], ["Zn", "1a", 0, 0, 0], ["Zn", "2g", 0, 0.5, 0.8867], ["In", "1b", 0.5, 0.5, 0], ["In", "1c", 0.5, 0.5, 0.5], ["In", "1d", 0, 0, 0.5], ["In", "2g", 0, 0.5, 0.6545]], "relaxed_in": "r²SCAN", "starting_structure": "a calculated one from the Alexandria database"}, "ground_state": {"method": "r²SCAN", "program": "our DFT code", "energy_above_hull_meV_per_atom": 56, "magnetic_order": "none"}, "notes_on_the_results": {"notes": ["The remaining notes are on the crystal's structure and ground state.", "Another structure of this formula, one from Alexandria in space group Ibam, lies 31 meV per atom below the crystal."]}, "run_times": {"this_property": ["Our DFT code, r²SCAN single point with Bader charges (10 atoms, 384 k-points): 41 s on 4 vCPUs (AMD EPYC)."]}}